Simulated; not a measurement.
{"formula": "Ta2VO6", "space_group": "C2/m", "property": "lattice thermal conductivity", "of": {"temperature_K": 300}, "method": {"name": "the phonons' Boltzmann equation with three-phonon, four-phonon and isotope scattering but none by spins, and wave-like tunnelling between branches, on forces from r²SCAN+U", "program": "The DFT code, phono3py 4.13 and FourPhonon 1.3, with our own scripts for the force constants", "known_error": "In our test of r²SCAN near 300 K on 44 crystals that are bonded in three dimensions, it lay typically 13% above single crystals' measured values and 50% above polycrystals', and one in ten was off by a factor of 2. None of those was a metal or a magnet, or held hydrogen."}, "notes": ["Ta and V are ordered here on sites with like surroundings, over which a real sample may mix them at random. The conductivity is the ordered model's. Scattering by disorder is left out, so the disordered alloy's may be several times lower, above all where it mixes unlike masses.", "The conductivity is a mean over directions, for the perfect lattice as it is at 0 K, whether or not that survives to this temperature.", "The force constants were fitted to the forces in 78 randomly displaced supercells, with Born charges found by perturbation theory with PBEsol+U, on the crystal as relaxed in that, with a U of 2.4 eV on V.", "The forces are those of the antiferromagnetic state that was calculated, at 0 K. Heat that the spins carry is left out, and so is their scattering of phonons. That scattering would lower the lattice's part, above all where the spins are disordered. In our test at 300 K, MnF₂, MnO and MnTe, and NiO and Fe₂O₃ with a U, came out at 0.7 to 1.4 times their measured conductivities, but Cr₂O₃ at 3.4 times.", "The strongest bonds set the cubic forces' share, which says little of a loosely held atom.", "The carriers' medians are weighted by the heat that each mode carries, and that of the free path needn't be the product of the other two. These medians follow whichever modes still carry the heat, so more scattering can raise them.", "Branches are counted from the lowest at each wavevector.", "The phonons' mesh has 1,050 wavevectors, and a listed mode's share of the heat is that of all its equivalent wavevectors together. The modes nearest Γ also stand for the longer waves that the mesh misses, so their shares, and those of the lowest frequencies, depend on the mesh.", "Tunnelling between branches is in the conductivity, and is left out of the shares of the heat and of the medians.", "The grains' walls are taken to scatter every phonon. The values by axis within one grain have the bulk crystal's tunnelling.", "The heat capacity and the diffusivity too are the vibrations' alone.", "Wavevectors q are in the reciprocal axes of the conventional cell.", "The values leave out spin–orbit coupling.", "The remaining notes are on the crystal's structure and ground state.", "In our tests on oxides, the gap in r²SCAN with a U missed measured ones by 0.5 eV on average, and was about as often too wide as too narrow.", "r²SCAN+U can choose the wrong magnetic order, or give one to a crystal that really has none."], "caution": "The crystal's structure or ground state is in some doubt; see the notes after the results.", "structure": {"cell": {"a": 9.879, "b": 3.739, "c": 6.822, "beta": 116.26}, "sites": [["Ta", "4i", 0.1814, 0, 0.6399], ["V", "2a", 0, 0, 0], ["O", "4i", 0.0158, 0, 0.7009], ["O", "4i", 0.3032, 0, 0.4352], ["O", "4i", 0.3497, 0, 0.9013]], "relaxed_in": "r²SCAN+U (U = 1 eV on V)", "starting_structure": "a calculated one from the Open Quantum Materials Database"}, "values": {"conductivity_W_per_m_K": 5.3, "conductivity_by_axis_W_per_m_K": {"a": 5.4, "b": 6.5, "c": 4.2}, "principal_conductivities_W_per_m_K": [3.9, 5.4, 6.5], "isotopically_pure_conductivity_W_per_m_K": 5.3, "conductivity_in_100_nm_grains_W_per_m_K": 3.7, "conductivity_by_axis_within_one_100_nm_grain_W_per_m_K": {"a": 3.1, "b": 5.4, "c": 2.5}, "frequency_below_which_heat_is_carried_in_100_nm_grains_cm-1": {"50%": 83, "90%": 417}, "percent_of_heat_by_the_lowest_three_branches_in_100_nm_grains": 63, "lattice_thermal_diffusivity_mm2_per_s": 2.1, "isochoric_heat_capacity_MJ_per_m3_K": 2.5, "heat_carriers": {"median_free_path_nm": 26, "median_speed_km_per_s": 2.8, "median_lifetime_ps": 8.1, "percent_of_heat_capacity_that_carries_half_the_heat": 1.1}, "frequency_below_which_heat_is_carried_cm-1": {"50%": 59, "90%": 325}, "percent_of_heat_by_frequency_cm-1": {"0 to 50": 44, "50 to 100": 27, "100 to 150": 7, "150 to 200": 5, "200 to 250": 3, "250 to 300": 3, "300 to 350": 3, "350 to 400": 1, "400 to 450": 2, "450 to 500": 2, "over 500": 4}, "percent_of_heat_by_branch": {"1": 22, "2": 31, "3": 22, "4": 1, "5": 2, "6": 2, "7 to 27": 21}, "modes_that_carry_the_most_heat": [{"branch": 1, "at": "q = (1/5, 0, −1/7)", "equivalent_wavevectors": 2, "frequency_cm-1": 19, "speed_km_per_s": 2.3, "lifetime_ps": 330, "percent_of_heat": 4.8}, {"branch": 2, "at": "q = (1/5, 0, −1/7)", "equivalent_wavevectors": 2, "frequency_cm-1": 23, "speed_km_per_s": 3.9, "lifetime_ps": 83, "percent_of_heat": 3.4}, {"branch": 2, "at": "q = (1/5, 0, 0)", "equivalent_wavevectors": 2, "frequency_cm-1": 20, "speed_km_per_s": 3.0, "lifetime_ps": 110, "percent_of_heat": 2.6}, {"branch": 3, "at": "q = (1/5, 0, −1/7)", "equivalent_wavevectors": 2, "frequency_cm-1": 40, "speed_km_per_s": 4.6, "lifetime_ps": 41, "percent_of_heat": 2.4}, {"branch": 3, "at": "q = (1/5, 1/15, −1/7)", "equivalent_wavevectors": 4, "frequency_cm-1": 50, "speed_km_per_s": 4.7, "lifetime_ps": 23, "percent_of_heat": 2.3}, {"branch": 3, "at": "q = (1/5, 0, 0)", "equivalent_wavevectors": 2, "frequency_cm-1": 44, "speed_km_per_s": 5.6, "lifetime_ps": 26, "percent_of_heat": 2.1}, {"branch": 2, "at": "q = (1/5, 1/15, 0)", "equivalent_wavevectors": 4, "frequency_cm-1": 35, "speed_km_per_s": 3.6, "lifetime_ps": 36, "percent_of_heat": 2.0}, {"branch": 3, "at": "q = (0, 0, 1/7)", "equivalent_wavevectors": 2, "frequency_cm-1": 36, "speed_km_per_s": 4.3, "lifetime_ps": 33, "percent_of_heat": 1.7}], "heat_capacity_weighted_anharmonic_linewidth_percent_of_frequency": 3.1, "cubic_forces_at_classical_thermal_displacements_percent_of_harmonic": 15, "four_phonon_percent_of_heat_carrying_phonons_scattering": 7, "tunnelling_percent_of_conductivity": 6}, "ground_state": {"method": "r²SCAN+U", "program": "dft", "energy_above_hull_meV_per_atom": 91, "magnetic_order": "antiferromagnetic"}, "notes_on_the_results": {"notes": ["The direction of the lowest principal value lies 1° from the normal to a and b.", "The conductivity would be 8% higher without four-phonon scattering, and unchanged in the relaxation-time approximation.", "Our own correction for the longest sound waves, which phono3py's mesh samples poorly, gives 13% of the conductivity.", "Tunnelling isn't calculated again for the mean values without four-phonon scattering, with one isotope of each element and in grains, but is held at 0.31 W/(m K).", "By the fitted force constants, the lowest optical mode at Γ is 124 cm⁻¹, moving the atoms mostly along b, with 79% of its kinetic energy on V and 16% on Ta; and the lowest mode of the waves that double the cell, at q = (0, 0, 1/2), is 48 cm⁻¹, moving the atoms mostly along b, with 87% of its kinetic energy on Ta and 13% on O.", "A separate calculation of its harmonic spectrum, by frozen waves, found no imaginary mode at its own wavevectors.", "The remaining notes are on the crystal's structure and ground state.", "The crystal lies 91 meV per atom above another structure of this formula, a measured one (COD 1001151) in space group P4_2/mnm."]}, "run_times": {"this_property": ["Drawing of randomly displaced supercells: 2 s on 4 vCPUs (Intel Xeon).", "r²SCAN+U single point, 82 runs (spin-polarised): from 14 s (54 atoms, 2×2×2 k-mesh) to 3.7 min (90 atoms, 24 k-points) on 16 vCPUs, summing to 68 min.", "PBEsol+U single point (18 atoms, 48 k-points, spin-polarised): 14 s on 4 vCPUs (AMD EPYC).", "PBEsol+U single point (18 atoms, 180 k-points, spin-polarised): 10 s on 16 vCPUs (AMD EPYC).", "PBEsol+U relaxation (18 atoms, 48 k-points, spin-polarised, 6 steps): 12 s on 16 vCPUs (AMD EPYC).", "PBEsol+U single point with band energies, 2 runs (18 atoms, 180 k-points, spin-polarised): 18 s (bands at 27 k-points) and 22 s (bands at 104 k-points) on 16 vCPUs (AMD EPYC).", "PBEsol+U DFPT permittivity and Born charges with their ground state (18 atoms, 80 k-points, 160-point k-mesh for the field's response in a reduced basis, spin-polarised): 4.8 min on 16 vCPUs (AMD EPYC).", "phono3py and FourPhonon, phonon Boltzmann transport with three-phonon scattering and randomly sampled four-phonon processes, after a fit of force constants to given forces (9 atoms, 1,050 three-phonon q-points): 5.5 min on 16 vCPUs (AMD EPYC).", "Together these used 21 vCPU-hours."]}}